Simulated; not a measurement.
{"formula": "PuHBr2", "space_group": "P6_3/mmc", "property": "magnetic ordering temperature, exchange couplings and magnons", "method": {"name": "r²SCAN+rVV10 fit to collinear orders' energies, with a classical Monte Carlo", "program": "The DFT code and UppASD 6.0.2", "known_error": "Our tests had too few crystals with such spins to give its error."}, "notes": ["These values belong to the calculated collinear order, which may well not be the real one, and another order would have others.", "The couplings are from the energies of collinear orders, with the relaxed crystal held. 12 runs were made, in cells of up to 32 atoms. The k-meshes have 32 to 192 points. The order's distortion, which is averaged out of the structure, is left out of these runs too. It lowers the calculated order, so the model can understate that order's stability and its ordering temperature.", "The Curie–Weiss temperature is much rougher than an ordering temperature, and can have the wrong sign where couplings compete.", "With the same couplings, quantum spins S would have mean-field and Curie–Weiss temperatures (S + 1)/S times as large as these classical ones.", "The remaining notes are on the crystal's structure and ground state.", "A partly filled 5f shell has several states in r²SCAN, and a calculation can end in one that is up to 0.1 eV per atom above the lowest, with another gap and another ranking of the magnetic orders.", "r²SCAN puts the filled 5f levels of plutonium too high and the empty ones too low, so the real gap may be much wider than r²SCAN's, as it was by 1.5 to 2 eV in our tests of three dioxides.", "With spin–orbit coupling a gap in r²SCAN+rVV10 is usually too narrow, so it needn't be nearer the real one than the gap without.", "r²SCAN+rVV10 can choose the wrong magnetic order, or give one to a crystal that really has none."], "caution": "Some of these results are doubtful; see the notes after them.", "values": {"neel_temperature_K": null}, "structure": {"cell": {"a": 3.937, "c": 13.955}, "sites": [["Pu", "2b", 0, 0, 0.25], ["H", "2c", "1/3", "2/3", 0.25], ["Br", "4f", "1/3", "2/3", 0.6112]], "relaxed_in": "r²SCAN+rVV10", "starting_structure": "a calculated one, made by putting other elements into a structure from the Materials Project or the Crystallography Open Database and relaxing it with the learned potential PET-OMat"}, "ground_state": {"method": "r²SCAN+rVV10", "program": "dft", "energy_above_hull_meV_per_atom": 0, "magnetic_order": "antiferromagnetic", "kind_of_order_is_decided_in_this_method": false}, "notes_on_the_results": {"notes": ["The fit is too poor for any of the figures below to be given as a value. Such a misfit comes from couplings of more than two spins, from orbitals that are filled differently in different orders, or from longer couplings than could be fitted.", "They are fitted to E = −Σ J e·e over pairs of unit vectors, so a positive J favours parallel spins. There are 4 couplings, out to 7.9 Å, which take in those of longer bonds. Of the couplings, 3 are too small to tell from none, and taken as none. The fit misses the energies by 8.6 meV per spin, where those energies span 28 meV per spin. The spins are Pu 5.0 μB, by the orders' net moments. Spin–orbit coupling is left out, and the functional describes the f moments of Pu badly, so what follows may be far from the truth.", "The chief couplings in meV, each with the first atom's number of such neighbours and how their spins lie: Pu–Pu +3.80 (6 at 3.94 Å, 67% opposed).", "All of one atom's couplings add up to: Pu −7.60 meV. In such a sum each counts as positive where it favours this order. In the model, parallel spins lie 15 meV per spin below this order, with the structure held.", "Cooled in UppASD, the model ends in a spiral or canted state, 15 meV per spin below this order. In that state the Pu–Pu pairs at 3.94 Å that are opposed in this order have a mean cosine of +1.00. The gain is under twice what the fit misses its own energies by, so it doesn't show which state is really lower.", "In a classical Monte Carlo (UppASD) the cooled state orders at 41 K, against 88 K in mean field. That state isn't the collinear order that was calculated. In one direction its order has next to no stiffness, since its layers or chains are hardly coupled or since couplings cancel, and a lone layer or chain of such spins never quite orders. So the Monte Carlo's figure is only an estimate: the temperature at which the order spreads across the finite sample that was simulated, or across one of its layers. Whether and where the real crystal orders would depend on its anisotropy and on quantum fluctuations, which are left out. The Curie–Weiss temperature is +88 K for these classical spins.", "The remaining notes are on the crystal's structure and ground state.", "The ground state's moments on plutonium are the spins alone, without the orbital moments that spin–orbit coupling brings. The real moments on plutonium, and their order, may be quite different, or they may vanish.", "The magnetic order is undecided, since the lowest states are too close to rank with confidence.", "In its magnetic order, a distortion shifts atoms by up to 0.03 Å, which is averaged out in the structure that is given."]}, "run_times": {"this_property": ["r²SCAN+rVV10 single point, 10 runs (spin-polarised): from 26 s (16 atoms, 60 k-points) to 21 min (32 atoms, 32 k-points) on 16 vCPUs (Intel Xeon), summing to 36 min.", "r²SCAN+rVV10 single point, 2 runs (8 atoms, 192 k-points, spin-polarised): 47 to 64 s each on 4 vCPUs (Intel Xeon).", "UppASD, classical Heisenberg Monte Carlo temperature scan with the model's ground state (8 spins and 24 couplings per cell, supercells of some thousands of spins): 82 s on 16 vCPUs (AMD EPYC).", "Together these used 10 vCPU-hours."]}}